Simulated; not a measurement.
{"kind": "a ferroelectric domain wall's energy and its barrier to moving", "material": "BeO", "phase": "wurtzite (P6₃mc), whose non-polar parent has flat hexagonal layers. That phase is assumed, and needn't be the stable one, nor switch in practice", "condition": "on its own relaxed lattice", "wall": "180° wall on (21-30), an IDB* with a kink every 2½ cells, whose step moves those kinks", "method": "Plane-wave PAW DFT at 0 K, with no applied field and no zero-point energy, in our DFT code, whose builds are named with the runs below. The main method is r²SCAN+rVV10, on whose forces the structures were relaxed. The periodic cell has 108 sites and two walls, and is 24 Å long. Its first two vectors are the single domain's, and its third was free. The two domains were joined at a plane and relaxed, from 3 starts. The learned potential PET-MAD then relaxed 15 shaken or shifted copies of one wall, and DFT tried 1 of the other forms that it found. The step is a climbing elastic band of 7 images, on which one wall moves by 0.88 Å to its next like place, everywhere at once. PET-MAD relaxed 4 starting paths, and DFT 2 of them, with steps that the potential proposed. All that was done again in r²SCAN and PBEsol, each from its own relaxed crystal. The values in LDA and HSE06 are single points on the main method's structures, stretched to each one's own lattice, which tend to agree better than separate relaxations would. Our DFT code's energies are on a 4×3×1 k-mesh through Γ, where the relaxations had it shifted, at a cutoff of 540 eV (510 in HSE06). Its search for lower electronic states was on for each of those points, which were closed shells, without spin. A real wall moves far more easily, by small nuclei and with the help of heat.", "numerical_checks": "In a few early wurtzites and PbTiO₃, VASP's wall energies and barriers on the same structures lay within 3% of these. In 19 walls a search three times as wide changed no energy by over 0.1%, and lowered no barrier by over 3.4 mJ/m² (7%). In short cells of 17 wurtzites and PbTiO₃ the RPA's wall energies lay 3 to 14% over r²SCAN's, and its barriers within 9%. In AgI, CuI and CuBr its energies were 25 to 290% higher, and its barriers up to 41%. In nine fluorites its energies lay within 3%, but for the Pbca wall's, which were about 10 mJ/m² (35 to 71%) lower, and its barriers were up to 54% higher. In longer cells GaN's values moved by under 1%, and the energy and barrier of PbTiO₃'s 90° wall by 1.5 and 11%.", "series": ["Domain walls in BeO, on its own relaxed lattice, changing the wall", "The 180° wall on (21-30), an IDB* with a kink every 2½ cells, whose step moves those kinks, in bulk BeO that is strained across its polar axis, changing the biaxial strain", "The 180° wall on (21-30), an IDB* with a kink every 2½ cells, whose step moves those kinks, in crystals of the wurtzite family on their own lattices, changing the crystal"], "lab_check": "No measured barrier or binding energy was found, nor any directly measured wall energy, so those are unchecked. The main method met five of six marks on walls' structure and gap, which were set beforehand. At GaN's (10-10) wall one domain's Ga layers lie 7.5 pm along c from the other's N layers, against a measured 8 ± 1 (7% less), and the wall expands by 4.7 pm, against 0 ± 4, which is the miss (1.7% of the planes' spacing; Labat et al., doi:10.1021/acsnano.5b03857). That plane is lower than (11-20), as is seen. The gap there is unchanged within 0.4%, where luminescence suggests a fall of 0.55% (arXiv:1607.04036). That met its mark only barely, so small changes of a gap shouldn't be trusted. In GaN with 31% Sc, the steps between facing columns are 2% larger for the metals, and 15% smaller for N, than those imaged in a film that its authors modelled at that share (arXiv:2312.08645).", "wall_energy_mJ_per_m2": {"r²SCAN+rVV10": 258.3, "r²SCAN": 241.8, "PBEsol": 251.0, "LDA": 281.2, "HSE06": 233.2}, "barrier_to_one_step_mJ_per_m2": {"r²SCAN+rVV10": 195.3, "r²SCAN": 193.3, "PBEsol": 184.8, "LDA": 201.3, "HSE06": 194.5}, "agreement": "The methods agree on the sign of the wall's energy, and span 17% of the largest value. The methods agree on the sign of the barrier, and span 8% of the largest value.", "frame": "The wall lies in the xy plane, with the domain A above it and B below, and a step moves it upwards, so that B grows. From the non-polar parent, A's cations are shifted against its anions towards +x, and B's towards −x, and at a 90° wall both towards +z as well. A row is a line of atoms along x.", "in_r²SCAN+rVV10": {"single_domain": {"lattice_Å": {"a": 2.687, "c": 4.364}, "change_of_polarisation_as_the_wall_passes_by_Berry_phases_µC_per_cm2": 248.6}, "expansion_across_the_wall_pm": 2, "offset_of_A's_cation_lattice_from_B's_along_x_and_y_pm": [70, 0], "rows_across_the_wall": {"columns": "element, height above the wall (Å), shift along x (Å) from the middle of its three anions in the basal plane and the two along c", "rows": ["Be -5.6 -0.534", "Be -5.0 -0.534", "Be -4.7 -0.534", "Be -4.1 -0.533", "Be -3.8 -0.536", "Be -3.2 -0.534", "Be -2.9 -0.536", "Be -2.3 -0.536", "Be -2.1 -0.538", "Be -1.5 -0.539", "Be -1.2 -0.452", "Be -0.6 -0.454", "Be -0.3 -0.454", "Be 0.3 0.454", "Be 0.6 0.454", "Be 1.2 0.452", "Be 1.5 0.539", "Be 2.1 0.538", "Be 2.3 0.536", "Be 2.9 0.536", "Be 3.2 0.534", "Be 3.8 0.536", "Be 4.1 0.533", "Be 4.7 0.534", "Be 5.0 0.534", "Be 5.6 0.534", "Be 5.9 0.534"]}, "bonds_and_charges": {"about": "An ion's neighbours are the counter-ions within 1.27 times the mean of its three shortest bonds.", "in_a_domain": {"Be": {"ions_by_number_of_neighbours": {"4": 2}, "shortest_mean_longest_bond_Å": [1.64, 1.643, 1.649], "least_and_most_Bader_charge": [1.76, 1.76]}, "O": {"least_and_most_Bader_charge": [-1.76, -1.76]}}, "within_2.9_Å_of_the_wall": {"Be": {"ions_by_number_of_neighbours": {"4": 12}, "shortest_mean_longest_bond_Å": [1.606, 1.635, 1.662], "least_and_most_Bader_charge": [1.76, 1.76]}, "O": {"least_and_most_Bader_charge": [-1.76, -1.75]}}, "the_same_at_the_top_of_the_step": {"Be": {"ions_by_number_of_neighbours": {"3": 1, "4": 12}, "shortest_mean_longest_bond_Å": [1.579, 1.633, 1.704], "least_and_most_Bader_charge": [1.76, 1.76]}, "O": {"least_and_most_Bader_charge": [-1.76, -1.74]}}}, "step": {"wall's_area_in_the_cell_Å2": 31.0, "images'_energies_meV": [0, 184, 378, 295, 378, 271, 100, 18, 0], "share_of_the_step's_dipole_by_formal_charges": [0.0, 0.13, 0.32, 0.5, 0.68, 0.81, 0.91, 0.97, 1.0], "furthest_move": "Be, by 0.68 Å", "order": "The cell's 2 moving rows go one after another.", "field_that_would_tilt_every_image_below_the_start_to_first_order_MV_per_cm": 33.0}}, "in_r²SCAN": {"lattice_Å": {"a": 2.691, "c": 4.37}, "change_of_polarisation_as_the_wall_passes_by_Berry_phases_µC_per_cm2": 247.8}, "in_PBEsol": {"lattice_Å": {"a": 2.692, "c": 4.371}, "change_of_polarisation_as_the_wall_passes_by_Berry_phases_µC_per_cm2": 247.4}, "band_edges": {"about": "On the k-mesh, with the potentials lined up in the middles of the domains.", "r²SCAN+rVV10": {"gap_of_a_single_domain_eV": 8.545, "gap_of_the_cell_with_walls_eV": 8.449, "shifts_of_its_valence_and_conduction_edges_eV": [0.08, -0.02]}, "HSE06": {"gap_of_a_single_domain_eV": 9.652, "gap_of_the_cell_with_walls_eV": 9.565, "shifts_of_its_valence_and_conduction_edges_eV": [0.07, -0.01]}}, "structure_in_r²SCAN+rVV10": {"about": "The atoms within 5.5 Å of the plane where the domains were joined, in Å.", "cell": [[4.364, 0.0, 0.0], [0.0, 7.109, 0.0], [0.0, 2.539, 23.796]], "atoms": ["Be -0.432 2.538 -4.995", "O 2.284 2.539 -4.995", "Be 1.750 4.062 -4.703", "O 0.102 4.061 -4.703", "Be -0.431 -0.001 -4.114", "O 2.284 0.000 -4.114", "Be 1.749 1.524 -3.825", "O 0.102 1.524 -3.824", "Be -0.432 4.570 -3.238", "O 2.284 4.569 -3.237", "Be 1.748 6.090 -2.946", "O 0.101 6.091 -2.944", "Be -0.433 2.029 -2.351", "O 2.288 2.032 -2.355", "Be 1.748 3.552 -2.059", "O 0.105 3.550 -2.062", "Be -0.437 6.607 -1.467", "O 2.289 6.603 -1.474", "Be 1.759 1.005 -1.217", "O 0.097 1.006 -1.209", "Be -0.425 4.089 -0.621", "O 2.282 4.080 -0.617", "Be 1.757 5.571 -0.331", "O 0.100 5.579 -0.326", "Be 0.261 1.538 0.332", "O 1.918 1.530 0.326", "Be 2.444 3.020 0.622", "O -0.264 3.029 0.618", "Be 0.259 6.104 1.218", "O 1.921 6.103 1.209", "Be 2.455 0.502 1.468", "O -0.271 0.506 1.475", "Be 0.271 3.557 2.060", "O 1.913 3.559 2.063", "Be 2.451 5.080 2.352", "O -0.270 5.077 2.356", "Be 0.270 1.018 2.947", "O 1.917 1.018 2.945", "Be 2.450 2.539 3.239", "O -0.266 2.540 3.238", "Be 0.269 5.585 3.827", "O 1.916 5.585 3.825", "Be 2.449 7.109 4.115", "O -0.266 7.109 4.116", "Be 0.268 3.047 4.703", "O 1.916 3.047 4.704", "Be 2.450 4.571 4.997", "O -0.266 4.570 4.997"]}, "run_times": ["r²SCAN+rVV10 relaxation of the unit cell in our DFT code, with starts or steps proposed by the learned potential PET-MAD, and its Berry phases (4 atoms): 26 s on 8 vCPUs (AMD EPYC).", "r²SCAN+rVV10 relaxations and elastic bands of a clean wall in our DFT code, with starts or steps proposed by the learned potential PET-MAD (108 atoms): 584 s on 16 vCPUs (AMD EPYC).", "r²SCAN+rVV10 single points in our DFT code, with a search for lower electronic states (108 atoms): 40 s on 16 vCPUs (AMD EPYC).", "LDA relaxation of the unit cell in our DFT code, with starts or steps proposed by the learned potential PET-MAD, and its Berry phases (4 atoms): 32 s on 8 vCPUs (AMD EPYC).", "LDA single points in our DFT code, with a search for lower electronic states (108 atoms): 20 s on 16 vCPUs (AMD EPYC).", "HSE06 relaxation of the unit cell in our DFT code, with starts or steps proposed by the learned potential PET-MAD (4 atoms): 17 s on 8 vCPUs (AMD EPYC).", "HSE06 single points in our DFT code, with a search for lower electronic states (108 atoms): 29 s on one H200.", "r²SCAN relaxation of the unit cell in our DFT code, with starts or steps proposed by the learned potential PET-MAD, and its Berry phases (4 atoms): 28 s on 8 vCPUs (AMD EPYC).", "r²SCAN relaxations and elastic bands of a clean wall in our DFT code, with starts or steps proposed by the learned potential PET-MAD (108 atoms): 483 s on 16 vCPUs (AMD EPYC).", "r²SCAN single points in our DFT code, with a search for lower electronic states (108 atoms): 28 s on 16 vCPUs (AMD EPYC).", "PBEsol relaxation of the unit cell in our DFT code, with starts or steps proposed by the learned potential PET-MAD, and its Berry phases (4 atoms): 27 s on 8 vCPUs (AMD EPYC).", "PBEsol relaxations and elastic bands of a clean wall in our DFT code, with starts or steps proposed by the learned potential PET-MAD (108 atoms): 462 s on 16 vCPUs (AMD EPYC).", "PBEsol single points in our DFT code, with a search for lower electronic states (108 atoms): 22 s on 16 vCPUs (AMD EPYC)."]}